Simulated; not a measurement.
{"formula": "Zr3TiO8", "space_group": "I-42m", "property": "point defect", "of": {"defect": "F on O's site", "site": ["O", "8i", 0.2073, 0.2073, 0.1572]}, "method": {"name": "HSE06 supercell at one k-point, with the atoms held where r²SCAN left them after a search in PBEsol, and corrected for its size", "program": "VASP 6.6.1, with our DFT code for the band gap and the permittivities, and pydefect 0.10.1 for the correction", "known_error": "Twenty donors' levels were 0.13 eV from measured ones on average, but the eight deeper than 0.1 eV were 0.3 off and the worst 1.2."}, "notes": ["Charges from +1 to −1 were calculated, in a supercell of 60 atoms whose images lie 9.5 Å apart. There, at one mean-value k-point, away from Γ, VASP relaxed nine defect structures with PBEsol, and then, with r²SCAN, the best at each charge that the defect held. A relaxation stops, often at its first step in the second functional, once it is predicted to gain under 4 meV more in the first or 8 meV in the second, and that gain is counted. One that runs out of steps may have up to 50 meV left. The size correction (after Kumagai and Oba) uses a static permittivity of 18 to 49 by axis. Of two sites it is on the one that is lowest at a charge of +1, by 0.01 eV in PBEsol. Its other charges were started only there, and on another site its levels may differ.", "Only the nearest neighbours are listed, so longer bonds may be left out.", "In such a compound of Ti, HSE06's gap may be too wide as well as too narrow, and the levels' depths err with it.", "The remaining notes are on the crystal's structure and ground state.", "In a wide-gap oxide of Ti, V, Nb, Ta, Mo or W, the gap in r²SCAN is typically 0 to 15% below the measured edge of absorption, by our tests."], "caution": "Some of these results are doubtful; see the notes after them.", "structure": {"cell": {"a": 5.041, "c": 10.462}, "sites": [["Zr", "2a", 0, 0, 0], ["Zr", "4d", 0, 0.5, 0.25], ["Ti", "2b", 0, 0, 0.5], ["O", "8i", 0.2073, 0.2073, 0.1572], ["O", "8i", 0.2222, 0.2222, 0.4085]], "relaxed_in": "r²SCAN", "starting_structure": "a calculated one from the Materials Project"}, "values": {"host_band_gap_eV": 5.13, "stable_charges": [1, 0], "further_charges_may_be_stable": true, "transition_levels": [{"charges": "+1/0", "above_valence_band_eV": 4.07, "below_conduction_band_eV": 1.06}]}, "ground_state": {"method": "r²SCAN", "program": "our DFT code", "energy_above_hull_meV_per_atom": 22, "magnetic_order": "none"}, "notes_on_the_results": {"notes": ["VASP then ran HSE06 on two of the defect's structures and on the perfect cell, with the atoms held. Those are the states that were stable in r²SCAN or might become so, and the hybrid hasn't tested any other charge. The valence-band top is the perfect cell's highest level, moved by r²SCAN's step from its k-point to the true top, and the gap of 5.1 eV is HSE06's by our DFT code.", "As the Fermi level rises through the gap, the defect's charge goes from +1 to 0. (+1/0) lies 4.07 eV above the valence-band top and 1.06 eV below the conduction-band bottom. No negative state was found to be stable in the gap (but no starting structure put a second electron into the first one's distortion).", "Counting from the valence-band top, the study from r²SCAN's energies, in the same gap, has (+1/0) at 4.15 eV. That study's energy at a charge of 0 isn't plain r²SCAN's, whose self-interaction tends to spread a carrier. The trapped electron's energy is taken from its orbital, as calculated in the same structure without that carrier.", "At a charge of +1, it has 3 Zr at 2.16 to 2.36 Å and 3 O at 2.48 to 2.53 Å, where O had 3 Zr at 2.05 to 2.21 Å and 3 O at 2.56 to 2.63 Å. At a charge of 0, with one unpaired electron and 96% of the atoms' spin on one Ti, it has 3 Zr at 2.15 to 2.39 Å and 3 O at 2.45 to 2.52 Å, where O had 3 Zr at 2.05 to 2.21 Å and 3 O at 2.56 to 2.63 Å.", "With self-interaction taken out, the study in r²SCAN traps an electron 0.98 eV from the conduction-band bottom, at a charge of 0. Methods can differ by half an eV or more on such a carrier, even on one structure.", "At a charge of −1 the extra electrons spread widely from each of the search's usual starting structures that settled in PBEsol, whose conduction band lies too low. So four distorted starting structures were relaxed again at a k-point where that band lies 0.05 eV higher. None gave a settled structure with those electrons localised in the gap. A DX centre isn't ruled out."]}, "run_times": {"this_property": ["Our DFT code, r²SCAN single point (12 atoms, 75 k-points): 4 s on 4 vCPUs (AMD EPYC 9R45).", "Our DFT code, HSE06 single point with band energies (12 atoms, 75 k-points, bands at 6 k-points): 58 s on 16 vCPUs (AMD EPYC).", "Our DFT code, r²SCAN single point with band energies (12 atoms, 147 k-points, bands at 4 k-points): 7 s on 4 vCPUs (AMD EPYC).", "Our DFT code, r²SCAN DFPT Γ-point phonons, permittivity and Born charges with their ground state (12 atoms, 75 k-points, further k-points of its own for the field's response): 16 s on 16 vCPUs (Intel Xeon).", "pydefect, finite-size charge corrections, 16 runs: 2 to 3 s each on 4 vCPUs, summing to 39 s.", "Its runs, timed or not, include those on the perfect crystal, and the semilocal search for the defect's structures."]}}